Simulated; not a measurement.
{"formula": "CsPuTe2", "space_group": "R-3m", "property": "effective masses", "method": {"name": "r²SCAN+rVV10 without spin–orbit coupling or phonons, as the bare bands' conductivity masses, averaged over each edge's carriers at 300 K", "program": "The DFT code and BoltzTraP2 26.3.1", "known_error": "We have no test on magnets or on bands as narrow as its electrons', whose masses depend strongly on the functional, and whose real carriers often hop as small polarons."}, "notes": ["A carrier's mass is the harmonic mean over directions.", "The distance to the next band is the least at one k-point, among the states within 0.1 eV of the edge.", "The masses are averaged over magnetic domains.", "A density-of-states mass is that of one band with both spins which would hold as many carriers.", "The moments are held in their order, which a real crystal may have lost at 300 K. Another order, even of nearly the same energy, can halve or double a heavy mass.", "Values are capped at 50 mₑ. A heavier mass is only rough, and the interpolation's noise can make it far too light.", "In reality an actinide's 5f bands are much changed by spin–orbit coupling and by correlation, which are left out, so the figures for any edge that is made of them are only a rough guide.", "Coordinates of k are in the reciprocal axes of the conventional cell.", "The remaining notes are on the crystal's structure and ground state.", "A partly filled 5f shell has several states in r²SCAN, and a calculation can end in one that is up to 0.1 eV per atom above the lowest, with another gap and another ranking of the magnetic orders.", "r²SCAN+rVV10 can choose the wrong magnetic order, or give one to a crystal that really has none."], "caution": "Some of these results are doubtful; see the notes after them.", "structure": {"cell": {"a": 4.636, "c": 26.362}, "sites": [["Cs", "3a", 0, 0, 0], ["Pu", "3b", 0, 0, 0.5], ["Te", "6c", 0, 0, 0.2309]], "relaxed_in": "r²SCAN+rVV10", "starting_structure": "a calculated one from the Alexandria database"}, "values": {"electron_mass_mₑ": 9.4, "electron_masses_by_direction_mₑ": {"in the ab plane": 6.5, "along c": "over 50"}, "electron_density_of_states_mass_mₑ": 13, "effective_density_of_conduction_states_at_300_K_per_cm3": 1.1e+21, "conduction_bottom_at": "near k = (0.26, 0.26, 1.5)", "distance_to_the_next_conduction_band_of_its_spin_eV": 0.01, "distance_to_the_conduction_bottom_of_the_other_spin_eV": 1.05, "hole_mass_mₑ": 0.37, "hole_masses_by_direction_mₑ": {"in the ab plane": 0.26, "along c": 2.6}, "hole_density_of_states_mass_mₑ": 0.34, "effective_density_of_valence_states_at_300_K_per_cm3": 4.9e+18, "valence_top_at": "Γ", "distance_to_the_next_valence_band_of_its_spin_eV": 0.67, "distance_to_the_valence_top_of_the_other_spin_eV": 1.08}, "ground_state": {"method": "r²SCAN+rVV10", "program": "dft", "energy_above_hull_meV_per_atom": 0, "magnetic_order": "ferromagnetic", "kind_of_order_is_decided_in_this_method": false}, "notes_on_the_results": {"notes": ["Electrons, whose edge lies at a point near k = (0.26, 0.26, 1.5): 6.45 mₑ in the ab plane and 100 along c, with a harmonic mean of 9.39. Their density-of-states mass, that of one band with both spins which would hold as many carriers as all their valleys do, is 12.6 mₑ. At the edge's own wavevector, the next band of its spin lies 0.11 eV higher. Among the states within 0.1 eV of the edge, that vertical distance falls to about 0.01 eV. The other spin's edge lies about 1.05 eV higher.", "HSE06 puts the conduction bottom at zone-boundary point k = (0, 0.5, 1), so the electrons' masses may differ from these.", "The gap of these bands, 0.13 eV, is well under HSE06's, 1.34, so a light band's mass is probably too light.", "The remaining notes are on the crystal's structure and ground state.", "The ground state's moments on plutonium are the spins alone, without the orbital moments that spin–orbit coupling brings. The real moments on plutonium, and their order, may be quite different, or they may vanish.", "The magnetic order is undecided, since the lowest states are too close to rank with confidence.", "A distortion to a lower symmetry strains the crystal by up to 1.2%, which is averaged out in the structure that is given.", "In r²SCAN+rVV10, a gap as narrow as this crystal's is often half the real one, or less."]}, "run_times": {"this_property": ["r²SCAN+rVV10 single point with band energies, 5 runs (4 atoms, 256 k-points, spin-polarised): from 31 s (bands at 320 k-points) to 67 s (bands at 258 k-points) on 16 vCPUs, summing to 4.4 min.", "r²SCAN+rVV10 single point with band energies (4 atoms, 256 k-points, bands at 1 k-point, spin-polarised): 99 s on 4 vCPUs (Intel Xeon).", "BoltzTraP2, band interpolation and Boltzmann transport (4 atoms, 3 bands, 612 irreducible k-points): 7 s on 4 vCPUs (AMD EPYC).", "Together these used 77 vCPU-minutes."]}}